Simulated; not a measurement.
{"formula": "Cs2SbBr6Cl", "space_group": "Fm-3m", "property": "Bader charges", "method": {"name": "r²SCAN+rVV10, with Bader's analysis of the density", "program": "our DFT code", "known_error": "In our tests on over 100 crystals, our DFT code's and VASP's mean charges of an element differed by 0.01 e in the median, and by about 0.3 e at most, in perchlorates, where our DFT code's match a calculation with all the electrons."}, "notes": ["A Bader charge is not an oxidation state: in a salt it's usually smaller, and in an alloy it also counts how the atoms share the space.", "Our own script averages the atoms' charges, and gives any maximum of the density on a bond between two like atoms of a non-metal or metalloid to those atoms.", "The values leave out spin–orbit coupling."], "caution": "The crystal's structure or ground state is in some doubt; see the notes after the results.", "values": {"mean_charges_e": {"Cs": 0.89, "Sb": 1.63, "Br": -0.49, "Cl": -0.48}, "mean_basin_volumes_Å3": {"Cs": 42.3, "Sb": 16.2, "Br": 38.4, "Cl": 27.7}}, "structure": {"cell": {"a": 11.29}, "sites": [["Cs", "8c", 0.25, 0.25, 0.25], ["Sb", "4a", 0, 0, 0], ["Br", "24e", 0.2319, 0, 0], ["Cl", "4b", 0.5, 0.5, 0.5]], "relaxed_in": "r²SCAN+rVV10", "starting_structure": "a calculated one from the Alexandria database"}, "ground_state": {"method": "r²SCAN+rVV10", "program": "our DFT code", "energy_above_hull_meV_per_atom": 80, "magnetic_order": "none"}, "notes_on_the_results": {"notes": ["The remaining notes are on the crystal's structure and ground state.", "In r²SCAN+rVV10, a gap as narrow as this crystal's is often half the real one, or less."]}, "run_times": {"this_property": ["Our DFT code, r²SCAN+rVV10 single point with Bader charges (10 atoms, 5×5×5 k-mesh): 9 s on 4 vCPUs (AMD EPYC)."]}}